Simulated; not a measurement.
{"formula": "ScRuAuZn", "space_group": "Pmmm", "property": "relaxed structure and formation energy", "method": {"name": "r²SCAN", "program": "our DFT code", "known_error": "On alloys and other crystals with few anions or none in our tests, it missed measured formation enthalpies by 0.05 eV per atom and volumes by 1.5% on average. Its competing phases and elements may have used any of our builds. Put on one zero, their energies agreed within 0.13 meV per atom in nine of ten, but about one magnetic run in fifty ended in another state."}, "notes": ["A learned potential took the relaxation's first steps, and DFT finished it. No distortion of lower symmetry was looked for, except any that an order of spins or orbitals brings, so the crystal may be unstable against one.", "The values with spin–orbit coupling rest on a further run, with no atom moved. All the others leave it out. In our tests on six compounds, our DFT code and VASP differed by 0.01 eV per atom on average in the coupling's effect on the formation energy.", "The hull is built from a list of measured and predicted phases of these elements, in the same method. Most of those were relaxed by a learned potential and then loosely by DFT, which in a few left the potential's cell as it was.", "In our tests the cohesive energies of 22 transition metals missed by 0.4 eV per atom on average, and a compound carries its elements' errors in proportion.", "The states at the Fermi level are averaged over about 0.1 eV.", "The formation energy is relative to hcp Sc (ferromagnetic in r²SCAN, unlike the real metal; the moments lower that metal by about 40 meV per Sc atom), hcp Ru, fcc Au and hcp Zn.", "Our list of phases has no other structure of this formula, so none was compared."], "structure": {"cell": {"a": 3.55, "b": 4.085, "c": 4.329}, "sites": [["Sc", "1a", 0, 0, 0], ["Ru", "1f", 0.5, 0.5, 0], ["Au", "1d", 0.5, 0, 0.5], ["Zn", "1g", 0, 0.5, 0.5]], "relaxed_in": "r²SCAN", "before_relaxation": {"source": "a calculated one from the Alexandria database", "space_group": "Pmmm", "cell": {"a": 3.62, "b": 4.101, "c": 4.345}, "sites": [["Sc", "1a", 0, 0, 0], ["Ru", "1f", 0.5, 0.5, 0], ["Au", "1d", 0.5, 0, 0.5], ["Zn", "1g", 0, 0.5, 0.5]]}}, "values": {"formation_energy_eV_per_atom": -0.507, "energy_above_hull_meV_per_atom": 39, "cohesive_energy_eV_per_atom": 4.31, "band_gap_eV": 0.0, "states_at_fermi_level_per_eV_per_atom": 0.22, "unenhanced_sommerfeld_coefficient_mJ_per_K2_per_mol_of_atoms": 0.51, "density_g_per_cm3": 10.8, "volume_Å3_per_atom": 15.7, "magnetic_order": "none", "formation_energy_with_spin_orbit_eV_per_atom": -0.525, "band_gap_with_spin_orbit_eV": 0.0, "states_at_fermi_level_with_spin_orbit_per_eV_per_atom": 0.22, "dimensions_of_bonding": 3, "is_polar": false, "nearest_neighbours_Å": {"Au–Zn": 2.71, "Sc–Ru": 2.71}, "neighbours": {"Sc": "4 Ru at 2.71 Å, 4 Au at 2.80 Å and 4 Zn at 2.98 Å [cuboctahedron]", "Ru": "4 Sc at 2.71 Å, 4 Zn at 2.80 Å and 4 Au at 2.98 Å [cuboctahedron]", "Au": "4 Zn at 2.71 Å, 4 Sc at 2.80 Å and 4 Ru at 2.98 Å [cuboctahedron]", "Zn": "4 Au at 2.71 Å, 4 Ru at 2.80 Å and 4 Sc at 2.98 Å [cuboctahedron]"}, "shortest_distances_of_other_pairs_Å": {"Sc–Sc": 3.55, "Ru–Ru": 3.55, "Au–Au": 3.55, "Zn–Zn": 3.55}, "lowest_mixture_of_other_formulas": [{"formula": "ScRuZn2", "space_group": "I4/mmm", "share_of_atoms": 0.5, "formation_energy_eV_per_atom": -0.438, "structure_is_from": "Alexandria"}, {"formula": "ScAu2", "space_group": "I4/mmm", "share_of_atoms": 0.375, "formation_energy_eV_per_atom": -0.874, "structure_is_from": "the Materials Project"}, {"formula": "Ru", "share_of_atoms": 0.125}], "energy_above_that_mixture_meV_per_atom": 39}, "notes_on_the_results": {"notes": ["No lower state came from starting with parallel spins.", "Its electrons could fill whole bands, but these overlap the next by at least 1.37 eV."]}, "run_times": {"relaxation_and_ground_state": ["The learned potential PET-MAD, first guess at the structure, which DFT may not use (4 atoms): 16 s on 4 vCPUs (AMD EPYC).", "Our DFT code, r²SCAN single point, 4 runs (4 atoms): from 6 s (504 k-points, light settings) to 10 s (504 k-points, spin-polarised, light settings) on 4 vCPUs (AMD EPYC), summing to 32 s.", "Our DFT code, r²SCAN relaxation (4 atoms, 630 k-points, 5 steps): 12 s on 4 vCPUs (AMD EPYC).", "Our DFT code, r²SCAN relaxation (4 atoms, 3,328 k-points, 5 steps): 15 s on 16 vCPUs (Intel Xeon).", "Our DFT code, r²SCAN single point with band energies (4 atoms, 672 k-points, bands at 534 k-points): 14 s on 4 vCPUs (AMD EPYC).", "Our DFT code, r²SCAN single point with density of states (4 atoms, 2,496 k-points): 24 s on 4 vCPUs (AMD EPYC).", "Our DFT code, r²SCAN+SOC single point with density of states (4 atoms, 2,496 k-points): 17 s on 16 vCPUs (AMD EPYC).", "Together these used 15 vCPU-minutes."]}}